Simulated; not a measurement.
{"formula": "La16Al13", "space_group": "P-62m", "property": "surface energy and work function", "of": {"face": "(0 0 0 1)", "terminations": ["3 La, with Al at 0.82 Å beneath it as cut", "La3Al2, with 3 La at 1.84 Å beneath it as cut"]}, "method": {"name": "r²SCAN on a slab", "program": "dft", "known_error": "In our r²SCAN tests on four faces of Fe and Ni, work functions were 0.25 to 1.0 eV too low, and Fe's mean surface energy matched measurement; other magnets' are untested."}, "notes": ["The slab was started in the crystal's magnetic order, and no other was tried at the face.", "The surface stress is rough: in our test on one face of a metal, it went from 0.8 to 1.9 N/m with the mesh and the thickness.", "The cut breaks 19.2 La–Al (3.27 to 3.78 Å) and 16.4 La–La (3.65 to 3.69 Å) bonds per nm², for the two new faces together.", "The slab's two sides differ, so its energy and stress are their means, and any pair of numbers is in the order of the terminations.", "The slab is bare and stoichiometric. A learned potential (PET-OMat) chose its cut and starting positions, from which r²SCAN relaxed it, with its middle held. A reconstruction may have been missed, and no other thickness was tried."], "caution": "The crystal's structure or ground state is in some doubt; see the notes after the results.", "values": {"mean_surface_energy_J_per_m2": 0.91, "work_function_eV": [2.19, 3.05], "mean_tensile_surface_stress_averaged_over_directions_N_per_m": 1.1, "outer_atoms_move_out_from_slab_middle_A": [{"La": 0.05}, {"La": -0.17, "Al": -0.23}]}, "structure": {"cell": {"a": 9.184, "c": 11.231}, "sites": [["La", "3f", 0.263, 0, 0], ["La", "3g", 0.7712, 0, 0.5], ["La", "4h", "1/3", "2/3", 0.3364], ["La", "6i", 0.6116, 0, 0.1643], ["Al", "2c", "1/3", "2/3", 0], ["Al", "2e", 0, 0, 0.2371], ["Al", "3g", 0.4206, 0, 0.5], ["Al", "6i", 0.2849, 0, 0.2907]], "relaxed_in": "r²SCAN", "starting_structure": "a measured one from the Crystallography Open Database", "slab": {"atoms": 29, "thickness_A": 11.2, "surface_cell": {"a": 9.18, "b": 9.18, "gamma": 120.0}}}, "ground_state": {"method": "r²SCAN", "program": "dft", "energy_above_hull_meV_per_atom": 5, "magnetic_order": "ferrimagnetic", "kind_of_order_is_decided_in_this_method": false}, "notes_on_the_results": {"notes": ["The remaining notes are on the crystal's structure and ground state.", "The magnetic order is undecided, since the lowest states are too close to rank with confidence. DFT often gives a metal weak moments that the real one lacks, so this one's may not be real."]}, "run_times": {"this_property": ["The learned potential PET-OMat, first guess at the structure, which DFT may not use (29 atoms): 8 s on 4 vCPUs (AMD EPYC).", "The learned potential PET-OMat, screening and relaxations of candidate slabs, 4 runs: from 37 s (at most 96 atoms, 1 face) to 2.5 min (at most 96 atoms, 8 faces) on 16 vCPUs, summing to 5.8 min.", "r²SCAN relaxation in a fixed cell, 4 runs (spin-polarised, cell with vacuum): from 2.0 min (29 atoms, 16 k-points, 7 steps) to 16 min (58 atoms, 12 k-points, 5 steps) on 16 vCPUs (AMD EPYC), summing to 41 min.", "r²SCAN single point, 7 runs (spin-polarised): from 1.7 min (29 atoms, 36 k-points, cell with vacuum) to 17 min (58 atoms, 24 k-points, cell with vacuum) on 16 vCPUs (AMD EPYC), summing to 69 min.", "Together these used 31 vCPU-hours.", "These runs were for 4 cuts of its faces together."]}}